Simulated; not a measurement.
{"formula": "Ca2(O2)F2", "space_group": "C2/m", "property": "elastic stiffness", "method": {"name": "r²SCAN, from the stresses under strains of about 1% with the atoms relaxed, at 0 K", "program": "dft", "known_error": "In our tests of r²SCAN on semiconductors and insulators without moments, the bulk modulus was typically 6% from the measured one (167 crystals), and the shear modulus 4%, mostly too high (57)."}, "notes": ["The constants are the independent ones, in Voigt's notation, with x along a and y in the plane of a and b.", "The first three moduli are a polycrystal's, as Hill's means of Reuss's and Voigt's bounds, and they give the sound speeds and the Debye temperature. The hydrostatic bulk modulus is a single crystal's, in the limit of zero pressure. The minimum conductivity is Cahill's estimate of what vibrations alone would carry in the same solid fully disordered, at high temperature, and isn't the crystal's.", "An elastically stable crystal can still have unstable vibrations.", "The remaining notes are on the crystal's structure and ground state.", "The gap in r²SCAN is typically 20 to 30% too narrow, by our tests."], "caution": "The crystal's structure or ground state is in some doubt; see the notes after the results.", "structure": {"cell": {"a": 5.994, "b": 4.197, "c": 6.156, "beta": 93.66}, "sites": [["Ca", "4i", 0.1999, 0, 0.759], ["O", "4g", 0, 0.3235, 0], ["F", "4i", 0.189, 0, 0.3758]], "relaxed_in": "r²SCAN", "starting_structure": "a calculated one from the Open Quantum Materials Database"}, "values": {"bulk_modulus_GPa": 92.4, "shear_modulus_GPa": 45.3, "young_modulus_GPa": 117, "poisson_ratio": 0.29, "elastically_stable": true, "elastic_constants_GPa": {"C11": 125, "C12": 61.6, "C13": 53.5, "C22": 162, "C23": 83.6, "C33": 164, "C44": 57.7, "C55": 44.7, "C66": 43.8, "C15": 1.5, "C25": 1.6, "C35": 9.4, "C46": 4.4}, "density_g_per_cm3": 3.23, "hydrostatic_bulk_modulus_GPa": 90.5, "bulk_modulus_bounds_GPa": [90.5, 94.2], "shear_modulus_bounds_GPa": [44.5, 46.0], "universal_anisotropy_index": 0.21, "bulk_over_shear_modulus": 2.04, "young_moduli_along_x_y_z_GPa": [97.7, 108, 115], "linear_compressibilities_along_x_y_z_per_TPa": [5.45, 2.52, 3.09], "longitudinal_sound_speed_km_per_s": 6.88, "transverse_sound_speed_km_per_s": 3.75, "mean_sound_speed_km_per_s": 4.18, "debye_temperature_K": 531, "minimum_lattice_thermal_conductivity_W_per_m_K": 1.5}, "ground_state": {"method": "r²SCAN", "program": "dft", "energy_above_hull_meV_per_atom": 27, "magnetic_order": "none"}, "notes_on_the_results": {"notes": ["The remaining notes are on the crystal's structure and ground state.", "Another structure of this formula, one from OQMD in space group C2/m too but with its atoms arranged differently, lies 22 meV per atom below the crystal."]}, "run_times": {"this_property": ["r²SCAN relaxation in a fixed cell for the elastic constants, 4 runs (6 atoms, 256 k-points): from 11 s (3 steps) to 13 s (5 steps) on 4 vCPUs (AMD EPYC), summing to 49 s.", "r²SCAN relaxation in a fixed cell for the elastic constants, 4 runs (6 atoms, 256 k-points): from 7 s (5 steps) to 9 s (4 steps) on 16 vCPUs (AMD EPYC), summing to 32 s.", "Together these used 12 vCPU-minutes."]}}